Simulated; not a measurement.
{"material": "amorphous In₇₁Zn₂₉ oxide", "family": "amorphous oxide semiconductors", "design": {"base": "In", "second": "Zn", "second_percent": 29, "third": null, "third_percent": 0, "fourth": null, "fourth_percent": 0}, "nominal_atomic_percent": {"In": 30.15, "O": 57.54, "Zn": 12.31}, "method": "One cell of this glass, which learned potentials quenched from the melt and DFT then relaxed. One cell's values scatter about the glass's. Springs kept the hot anions from pairing. So fast a quench leaves more disorder than a real glass has, and the composition may really crystallise or unmix. VASP then calculated the cells in r²SCAN+rVV10 at one k-point, without spin. A cell counts as relaxed if no force is over 0.15 eV/Å. A learned potential proposes how the ions follow a strain or a field, and directions in which it slides are pinned. That can leave one cell's modulus a fifth too high. The moduli are Voigt's averages, an upper bound. Neighbours are counted within 1.32 times the cation's usual distance to its three nearest anions, and their means are over the cations. The mean bond length averages each kind of bond's median. The formation energy is from the elements' crystals and molecules, whose runs had their own cutoff and k-meshes, with no correction. The electrons' responses are plain r²SCAN's. ε∞ is from our DFT code, by perturbation theory on a 3×3×3 mesh, with the cells as VASP had relaxed them. The ions' part of κ is VASP's, with Born charges from a finite field at one k-point. The spectrum is VASP's, of independent electrons on a 3×3×3 mesh, with the empty bands raised by HSE06's shift. Tauc's line is fitted where α is 30,000 to 200,000 per cm, and no gap is given where it ends well below the cells' lowest transitions. The index is at 633 nm, from our DFT code's ε∞, with that spectrum's dispersion.", "check_against_measurements": {"summary": "Against measurements on dense films and bulk glasses of oxides and oxynitrides, this method's mean error, and its root-mean-square error in a change, were: density 1% low and 5% (45 cases); Young's modulus 18% low and 21% (29 cases); index 1% high and 3% (34 cases); dielectric constant κ 3% low and 37% (76 cases); Tauc gap 13% low and 23% (31 cases, and 1 with no value). Over amorphous materials of all sorts, they were 1% high and 2% for 50 bond lengths, and 1% high and 13% for 53 coordination numbers. No formation energy or thermal conductivity was compared. Those cases had ε∞ from VASP's finite field at one k-point, so the index and κ with our DFT code's ε∞ haven't been compared with measurements.", "properties": {"density": {"bar": "met", "least_change_taken_as_resolved": "12%"}, "Young's modulus": {"bar": "missed, with an error in a change of 21% (23% among films), against a bar of 11% and 64% for predicting no change", "least_change_taken_as_resolved": "26%"}, "refractive index": {"bar": "missed, with an error in a change of 4.1% among films, against a bar of 3.5% and 19% for predicting no change", "least_change_taken_as_resolved": "7%"}, "dielectric constant κ": {"bar": "missed, with an error in a change of 37% (45% among films), against a bar of 15% and 90% for predicting no change", "least_change_taken_as_resolved": "57%"}, "mean bond length": {"bar": "missed, with an error in a change of 2.7% among films, against a bar of 2% and 22% for predicting no change", "least_change_taken_as_resolved": "4%"}, "mean coordination number": {"bar": "missed, with an error in a change of 13% (15% among films), against a bar of 10% and 69% for predicting no change", "least_change_taken_as_resolved": "17%"}}}, "atoms_in_the_cell": {"In": 30, "O": 58, "Zn": 13}, "density_g_per_cm3": 6.704, "youngs_modulus_gpa": 107.19, "mean_coordination": 5.302, "mean_bond_length_angstrom": 2.123, "formation_energy_ev_per_atom": -1.729, "static_dielectric_constant": 16.012, "refractive_index": 2.238, "bulk_modulus_gpa": 114.464, "shear_modulus_gpa": 39.879, "electronic_dielectric_constant": 4.604, "hse06_gap_between_levels_at_gamma_ev": 2.045, "failures": [], "structure_from_the_learned_potential": {"cubic_cell_side_angstrom": 10.917, "positions_angstrom": {"In": [[0.121, 6.976, 5.069], [3.128, 2.645, 0.655], [10.495, 9.804, 8.969], [8.605, 6.615, 7.438], [3.269, 8.804, 3.95], [3.056, 5.606, 3.368], [5.312, 5.161, 5.744], [10.602, 6.884, 1.832], [2.531, 0.037, 9.196], [5.706, 8.046, 5.995], [8.563, 1.684, 2.692], [5.294, 7.518, 1.716], [10.892, 1.169, 0.379], [2.876, 5.877, 0.052], [0.279, 3.838, 2.308], [10.822, 1.927, 5.584], [5.332, 0.032, 0.817], [8.853, 9.928, 5.743], [9.214, 4.134, 10.461], [7.162, 2.077, 5.945], [8.548, 1.494, 8.694], [0.46, 4.928, 7.553], [3.341, 2.448, 6.048], [6.08, 10.6, 3.913], [8.394, 9.802, 0.932], [2.326, 7.66, 7.338], [5.334, 2.425, 8.766], [2.298, 9.097, 0.886], [5.305, 2.957, 3.397], [6.086, 3.902, 0.299]], "O": [[6.903, 6.37, 6.246], [7.417, 7.465, 9.002], [4.623, 3.79, 7.217], [8.801, 5.849, 3.331], [2.865, 9.652, 7.581], [2.024, 1.178, 5.05], [1.279, 3.11, 6.823], [1.35, 7.316, 0.422], [5.062, 1.92, 10.784], [2.576, 4.474, 1.579], [10.667, 5.155, 0.727], [5.365, 5.333, 2.153], [7.24, 8.934, 4.707], [6.696, 9.778, 10.601], [0.873, 5.704, 3.396], [4.299, 6.758, 7.579], [9.953, 2.993, 3.95], [1.318, 2.033, 1.888], [8.75, 10.28, 7.795], [1.696, 8.573, 5.332], [0.697, 0.363, 7.847], [9.524, 8.003, 6.152], [6.87, 3.878, 4.898], [9.26, 0.141, 10.239], [4.451, 6.831, 4.658], [6.96, 3.132, 2.167], [9.835, 5.339, 6.136], [4.619, 9.755, 5.259], [6.614, 1.155, 7.728], [1.942, 5.539, 9.05], [1.632, 6.041, 6.25], [9.617, 2.718, 1.19], [7.663, 5.293, 0.411], [7.356, 7.92, 1.782], [9.839, 0.02, 2.042], [10.215, 2.593, 9.462], [3.687, 10.17, 10.744], [3.838, 4.008, 4.531], [10.648, 10.776, 5.112], [9.622, 8.056, 0.207], [0.948, 10.258, 10.583], [7.319, 3.146, 9.573], [4.083, 1.61, 2.305], [4.859, 9.525, 2.492], [9.84, 5.588, 8.915], [9.111, 2.277, 6.762], [4.485, 7.224, 10.706], [1.923, 10.031, 2.753], [5.708, 9.171, 7.76], [3.194, 7.444, 2.307], [7.927, 0.681, 4.587], [7.036, 0.274, 2.074], [5.248, 1.541, 4.992], [4.275, 4.283, 10.138], [3.774, 1.273, 7.826], [10.217, 8.199, 3.386], [1.924, 1.898, 10.082], [0.494, 8.057, 8.397]], "Zn": [[8.808, 4.494, 4.77], [2.414, 0.998, 3.154], [0.039, 10.015, 3.325], [0.07, 6.909, 9.889], [1.468, 10.376, 6.192], [7.915, 7.134, 10.833], [7.326, 5.162, 2.409], [3.691, 5.063, 8.369], [7.268, 9.567, 8.807], [4.593, 10.584, 7.07], [5.356, 7.653, 9.05], [8.219, 7.683, 3.609], [0.884, 2.229, 8.491]]}}, "structure_relaxed_by_dft": {"cubic_cell_side_angstrom": 10.896, "positions_angstrom": {"In": [[0.113, 6.966, 5.044], [3.12, 2.635, 0.67], [10.463, 9.747, 8.975], [8.594, 6.606, 7.412], [3.266, 8.78, 3.942], [3.02, 5.595, 3.395], [5.295, 5.168, 5.764], [10.558, 6.887, 1.815], [2.513, 0.031, 9.181], [5.703, 8.052, 5.974], [8.555, 1.688, 2.687], [5.29, 7.489, 1.724], [10.88, 1.169, 0.378], [2.865, 5.87, 0.077], [0.281, 3.84, 2.296], [10.809, 1.923, 5.573], [5.328, 0.033, 0.818], [8.835, 9.92, 5.73], [9.19, 4.126, 10.434], [7.141, 2.086, 5.934], [8.551, 1.485, 8.667], [0.446, 4.913, 7.523], [3.339, 2.442, 6.041], [6.055, 10.605, 3.9], [8.383, 9.784, 0.939], [2.32, 7.625, 7.317], [5.335, 2.399, 8.751], [2.304, 9.072, 0.883], [5.305, 3.004, 3.39], [6.075, 3.894, 0.305]], "O": [[6.901, 6.373, 6.213], [7.385, 7.437, 8.959], [4.636, 3.769, 7.221], [8.823, 5.847, 3.313], [2.851, 9.605, 7.589], [2.023, 1.164, 5.053], [1.29, 3.108, 6.805], [1.337, 7.304, 0.429], [5.055, 1.917, 10.768], [2.552, 4.46, 1.599], [10.646, 5.157, 0.707], [5.356, 5.287, 2.161], [7.213, 8.939, 4.688], [6.679, 9.74, 10.59], [0.858, 5.702, 3.388], [4.294, 6.712, 7.54], [9.95, 2.987, 3.94], [1.324, 2.023, 1.896], [8.738, 10.253, 7.784], [1.691, 8.545, 5.31], [0.679, 0.346, 7.843], [9.495, 7.993, 6.116], [6.855, 3.893, 4.894], [9.234, 0.149, 10.227], [4.451, 6.845, 4.631], [6.973, 3.13, 2.164], [9.815, 5.333, 6.114], [4.598, 9.76, 5.246], [6.613, 1.132, 7.709], [1.919, 5.538, 9.038], [1.632, 6.011, 6.216], [9.607, 2.726, 1.182], [7.642, 5.291, 0.404], [7.345, 7.885, 1.788], [9.827, 0.033, 2.041], [10.203, 2.596, 9.433], [3.68, 10.172, 10.728], [3.822, 4.015, 4.55], [10.624, 10.764, 5.105], [9.596, 8.07, 0.18], [0.947, 10.225, 10.571], [7.306, 3.13, 9.555], [4.101, 1.614, 2.315], [4.849, 9.495, 2.481], [9.799, 5.562, 8.885], [9.092, 2.291, 6.741], [4.47, 7.223, 10.687], [1.935, 10.007, 2.746], [5.688, 9.154, 7.741], [3.185, 7.406, 2.289], [7.91, 0.694, 4.579], [7.031, 0.275, 2.066], [5.234, 1.564, 4.983], [4.25, 4.283, 10.146], [3.754, 1.268, 7.823], [10.192, 8.205, 3.368], [1.914, 1.894, 10.077], [0.476, 8.01, 8.356]], "Zn": [[8.797, 4.476, 4.752], [2.431, 0.99, 3.158], [0.059, 10.013, 3.322], [0.1, 6.837, 9.858], [1.455, 10.336, 6.191], [7.889, 7.129, 10.79], [7.338, 5.163, 2.402], [3.677, 5.032, 8.375], [7.246, 9.552, 8.789], [4.562, 10.561, 7.057], [5.34, 7.619, 9.022], [8.205, 7.675, 3.621], [0.897, 2.222, 8.469]]}}, "run_times": ["melt and quench on the learned potential PET-MAD-S 1.6, 5 runs (99 atoms): 2,099 to 6,553 s each on 16 vCPUs (AMD EPYC, Intel Xeon).", "r²SCAN response to a field in our DFT code, 4 runs (99 to 101 atoms): 30 to 31 s each on one H100."]}